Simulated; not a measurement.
{"formula": "ScMo2B2", "space_group": "P4/mbm", "property": "plasma frequency and Fermi velocity", "method": {"name": "r²SCAN", "program": "The DFT code and BoltzTraP2 26.3.1", "known_error": "In our tests on 28 metals, its plasma frequencies missed the measured ones by 13% in the median and were mostly too high, most of all in the magnets Fe and FeSn, at 1.7 and 2.6 times the measured."}, "notes": ["BoltzTraP2 interpolated the bands from 420 irreducible k-points. The sums over the Fermi surface are at 300 K, without spin–orbit coupling. The plasma frequency is Drude's, unscreened. All electrons are taken to have one mean free path λ, which isn't calculated. Correlations that make electrons heavier are left out."], "values": {"plasma_frequency_eV": 4.09, "rms_fermi_velocity_1e5_m_per_s": 4.74, "resistivity_times_mean_free_path_1e-16_ohm_m2": 14.8, "lowest_plasma_frequency_eV": 3.55, "highest_plasma_frequency_eV": 5.01, "resistivity_times_mean_free_path_along_best_axis_1e-16_ohm_m2": 10.7, "resistivity_times_mean_free_path_along_worst_axis_1e-16_ohm_m2": 18.4}, "structure": {"cell": {"a": 6.103, "c": 3.191}, "sites": [["Sc", "2a", 0, 0, 0], ["Mo", "4h", 0.1719, 0.6719, 0.5], ["B", "4g", 0.3938, 0.8938, 0]], "relaxed_in": "r²SCAN", "starting_structure": "a calculated one from the Alexandria database"}, "ground_state": {"method": "r²SCAN", "program": "dft", "energy_above_hull_meV_per_atom": 82, "magnetic_order": "none"}, "notes_on_the_results": {"notes": ["The plasma frequency is 3.55 eV in the ab plane and 5.01 along c, with a root mean square of 4.09. On their own k-mesh, these sums have 0.34 states per eV and atom at the Fermi level.", "The resistivity times λ is 18.4 × 10⁻¹⁶ Ω m² in the ab plane and 10.7 along c, with a harmonic mean of 14.8."]}, "run_times": {"this_property": ["r²SCAN single point with band energies (10 atoms, 384 k-points, bands at 80 k-points): 7 s on 4 vCPUs (AMD EPYC).", "r²SCAN single point with band energies, 4 runs (10 atoms, 384 k-points): from 5 s (bands at 175 k-points) to 10 s (bands at 420 k-points) on 16 vCPUs (AMD EPYC), summing to 31 s.", "BoltzTraP2, band interpolation and Boltzmann transport, 3 runs (10 atoms, 4 bands): from 3 s (80 irreducible k-points) to 5 s (420 irreducible k-points) on 4 vCPUs (Intel Xeon), summing to 11 s.", "Together these used 9.5 vCPU-minutes."]}}